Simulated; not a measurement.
{"formula": "Ti3Zn2In", "space_group": "P4/mmm", "property": "magnetic ground state among collinear orders", "method": {"name": "r²SCAN", "program": "dft", "known_error": "On metals with no moment on V to Ni or in an f shell in our tests, it told rightly whether a magnet has a net moment or is an antiferromagnet in 4 of 7, gave moments to 7 of 18 that have no magnetic order, and made weak magnets' moments several times too large. Its competing phases and elements may have used any of our builds. Put on one zero, their energies agreed within 0.13 meV per atom in nine of ten, but about one magnetic run in fifty ended in another state."}, "notes": ["The moments are spins alone, and a site's is that within a sphere whose radius is about 0.4 of its atom's shortest bond.", "A label such as Ti1 counts that element's sites, in the structure's order.", "r²SCAN can give a metal moments that are too large, or that the real one lacks, and can choose the wrong order."], "caution": "Some of these results are doubtful; see the notes after them.", "values": {"magnetic_order": "antiferromagnetic", "kind_of_order_is_decided_in_this_method": false, "net_moment_μB_per_formula_unit": 0.0, "site_moments_μB": {"Ti1": [0.82, -0.82], "Ti2": [0.81, -0.81]}, "list_of_orders": [{"order": "the ground state's order (spins opposed in none of the Ti1–Ti1 pairs at 2.89 Å, all of the Ti1–Ti2 pairs at 3.74 Å and all of the Ti2–Ti2 pairs at 4.50 Å)", "energy_meV_per_magnetic_atom": -10.4}, {"order": "spins opposed in none of the Ti1–Ti1 pairs at 2.89 Å, half of the Ti1–Ti2 pairs at 3.74 Å and all of the Ti2–Ti2 pairs at 4.50 Å", "energy_meV_per_magnetic_atom": -6.7}, {"order": "spins opposed in none of the Ti1–Ti1 pairs at 2.89 Å, all of the Ti1–Ti2 pairs at 3.74 Å and none of the Ti2–Ti2 pairs at 4.50 Å", "energy_meV_per_magnetic_atom": -4.9}, {"order": "parallel spins", "energy_meV_per_magnetic_atom": 0}, {"order": "spins opposed in all of the Ti1–Ti1 pairs at 2.89 Å, none of the Ti1–Ti2 pairs at 3.74 Å and all of the Ti2–Ti2 pairs at 4.50 Å (0.4 μB on Ti)", "energy_meV_per_magnetic_atom": 75}]}, "structure": {"cell": {"a": 2.878, "c": 12.069}, "sites": [["Ti", "1a", 0, 0, 0], ["Ti", "2g", 0, 0, 0.3119], ["Zn", "2h", 0.5, 0.5, 0.1576], ["In", "1d", 0.5, 0.5, 0.5]], "relaxed_in": "r²SCAN", "starting_structure": "a calculated one from the Alexandria database"}, "ground_state": {"method": "r²SCAN", "program": "dft", "energy_above_hull_meV_per_atom": 16}, "notes_on_the_results": {"notes": ["By their coarse meshes of k-points, the list's energies can be several meV off.", "The magnetic order is undecided, since the lowest states are too close to rank with confidence. One of them has a net moment of 0.9 μB per formula unit, and the values are for another. Spins are parallel out to 2.88 Å, and opposed in all of the Ti1–Ti2 pairs at 3.76 Å and in none of the Ti1–Ti1 pairs at 4.07 Å. The spins form alternating (001) layers, 3.8 to 4.5 Å apart.", "This is the lowest state found from 13 collinear starts. The list's distances and energies, per Ti, are from rougher runs with fewer k-points, on the structure relaxed from parallel spins. With the two compared states relaxed and with the full k-points, this state lies 9.6 meV per Ti below parallel spins. The list leaves out further states, from −1.3 up."]}}